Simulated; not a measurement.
{"formula": "CsLa2CuSeS3", "space_group": "Cmcm", "property": "effective masses", "method": {"name": "r²SCAN+rVV10 without spin–orbit coupling or phonons, as the bare bands' conductivity masses, averaged over each edge's carriers at 300 K", "program": "The DFT code and BoltzTraP2 26.3.1", "known_error": "In our tests against HSE06 with spin–orbit coupling, r²SCAN's mean masses were 8% off for the electrons of 12 semiconductors and 13% off for the holes of nine, which were mostly too light."}, "notes": ["A carrier's mass is the harmonic mean over directions.", "The distance to the next band is the least at one k-point, among the states within 0.1 eV of the edge.", "Coordinates of k are in the reciprocal axes of the conventional cell.", "The remaining notes are on the crystal's structure and ground state.", "r²SCAN+rVV10 puts Cu's and Ag's filled d levels too high, so such a compound's gap is typically 0.6 to 1.1 eV too narrow, and can close."], "structure": {"cell": {"a": 4.207, "b": 14.701, "c": 14.278}, "sites": [["Cs", "4c", 0, 0.1112, 0.25], ["La", "8f", 0, 0.366, 0.0552], ["Cu", "4c", 0, 0.8307, 0.25], ["Se", "4c", 0, 0.4236, 0.25], ["S", "4a", 0, 0, 0], ["S", "8f", 0, 0.254, 0.6115]], "relaxed_in": "r²SCAN+rVV10", "starting_structure": "a calculated one from the Open Quantum Materials Database"}, "values": {"electron_mass_mₑ": 0.85, "electron_masses_by_direction_mₑ": {"along a": 0.44, "along b": 1.2, "along c": 2.5}, "electron_density_of_states_mass_mₑ": 1.0, "effective_density_of_conduction_states_at_300_K_per_cm3": 2.7e+19, "conduction_bottom_at": "zone-boundary point k = (0, 1, 0)", "distance_to_the_next_conduction_band_eV": 0.0, "hole_mass_mₑ": 2.1, "hole_masses_by_direction_mₑ": {"along a": 0.97, "along c": 3.1, "along b": 17}, "hole_density_of_states_mass_mₑ": 4.6, "effective_density_of_valence_states_at_300_K_per_cm3": 2.5e+20, "valence_top_at": "Γ", "distance_to_the_next_valence_band_eV": 0.0}, "ground_state": {"method": "r²SCAN+rVV10", "program": "dft", "energy_above_hull_meV_per_atom": 6, "magnetic_order": "none"}, "run_times": {"this_property": ["r²SCAN+rVV10 single point with band energies, 6 runs (16 atoms, 24 k-points): from 9 s (bands at 19 k-points) to 60 s (bands at 320 k-points) on 16 vCPUs, summing to 3.0 min.", "BoltzTraP2, band interpolation and Boltzmann transport (16 atoms, 7 bands, 394 irreducible k-points): 16 s on 4 vCPUs (AMD EPYC).", "Together these used 49 vCPU-minutes."]}}